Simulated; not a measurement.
{"formula": "V2RuRh9", "space_group": "P4/mmm", "property": "relaxed structure and formation energy", "method": {"name": "r²SCAN", "program": "dft", "known_error": "On magnetic metals in our tests, it missed measured formation enthalpies by 0.08 eV per atom and volumes by 2% on average. Its competing phases and elements may have used any of our builds. Put on one zero, their energies agreed within 0.13 meV per atom in nine of ten, but about one magnetic run in fifty ended in another state."}, "notes": ["A learned potential took the relaxation's first steps, and DFT finished it. No distortion of lower symmetry was looked for, except any that an order of spins or orbitals brings, so the crystal may be unstable against one.", "The hull is built from a list of measured and predicted phases of these elements, in the same method. Most of those were relaxed by a learned potential and then loosely by DFT, which in a few left the potential's cell as it was.", "In our tests the cohesive energies of 22 transition metals missed by 0.4 eV per atom on average, and a compound carries its elements' errors in proportion.", "The states at the Fermi level are averaged over about 0.1 eV.", "A label such as Rh1 counts that element's sites, in the structure's order.", "The formation energy is relative to bcc V, hcp Ru and fcc Rh.", "Our list of phases has no other structure of this formula, so none was compared.", "The calculation leaves out spin–orbit coupling, which is strong on Ru, and can change or remove the moments, and with them the order and any gap.", "r²SCAN can give a metal moments that are too large, or that the real one lacks, and can choose the wrong order."], "values": {"formation_energy_eV_per_atom": -0.25, "energy_above_hull_meV_per_atom": 39, "cohesive_energy_eV_per_atom": 5.63, "band_gap_eV": 0.0, "states_at_fermi_level_per_eV_per_atom": 0.78, "unenhanced_sommerfeld_coefficient_mJ_per_K2_per_mol_of_atoms": 1.85, "density_g_per_cm3": 11.54, "volume_Å3_per_atom": 13.54, "magnetic_order": "antiferromagnetic", "kind_of_order_is_decided_in_this_method": true, "net_moment_μB_per_formula_unit": 0.0, "dimensions_of_bonding": 3, "is_polar": false, "nearest_neighbours_Å": {"Rh–Rh": 2.66, "V–Rh": 2.66, "Ru–Rh": 2.67}, "neighbours": {"V": "12 Rh (4 at 2.66 and 8 at 2.67 Å) [cuboctahedron]", "Ru": "12 Rh (4 at 2.67 and 8 at 2.70 Å) [cuboctahedron]", "Rh1": "4 Ru at 2.67 Å and 8 Rh at 2.70 Å [cuboctahedron]", "Rh2": "4 V at 2.66 Å and 8 Rh at 2.67 Å [cuboctahedron]", "Rh3": "8 Rh (4 at 2.66 and 4 at 2.67 Å) and 4 V at 2.67 Å [cuboctahedron]", "Rh4": "8 Rh (2 at 2.66, 4 at 2.67 and 2 at 2.70 Å), 2 V at 2.67 Å and 2 Ru at 2.70 Å [cuboctahedron]"}, "shortest_distances_of_other_pairs_Å": {"V–V": 3.75, "Ru–Ru": 3.78, "V–Ru": 3.81}, "lowest_mixture_of_other_formulas": [{"formula": "VRh5", "space_group": "Cmmm", "share_of_atoms": 0.625, "formation_energy_eV_per_atom": -0.291, "structure_is_from": "OQMD"}, {"formula": "VRh3", "space_group": "P6_3/mmc", "share_of_atoms": 0.25, "formation_energy_eV_per_atom": -0.424, "structure_is_from": "the Materials Project"}, {"formula": "Ru2Rh", "space_group": "Cmcm", "share_of_atoms": 0.125, "formation_energy_eV_per_atom": -0.008, "structure_is_from": "Alexandria"}], "energy_above_that_mixture_meV_per_atom": 39}, "structure": {"cell": {"a": 3.781, "c": 11.361}, "sites": [["V", "2g", 0, 0, 0.3351], ["Ru", "1a", 0, 0, 0], ["Rh", "1c", 0.5, 0.5, 0], ["Rh", "2e", 0, 0.5, 0.5], ["Rh", "2h", 0.5, 0.5, 0.3339], ["Rh", "4i", 0, 0.5, 0.1692]], "relaxed_in": "r²SCAN", "before_relaxation": {"source": "a calculated one from the Alexandria database", "space_group": "P4/mmm", "cell": {"a": 3.82, "c": 11.459}, "sites": [["V", "2g", 0, 0, 0.3357], ["Ru", "1a", 0, 0, 0], ["Rh", "1c", 0.5, 0.5, 0], ["Rh", "2e", 0, 0.5, 0.5], ["Rh", "2h", 0.5, 0.5, 0.3335], ["Rh", "4i", 0, 0.5, 0.1685]]}}, "notes_on_the_results": {"notes": ["The VRh₃ in the mixture lies 9 meV per atom below a measured form, which is in space group Pm-3m (COD 1523066)."]}, "run_times": {"relaxation_and_ground_state": ["The learned potential PET-OMat, first guess at the structure, which DFT may not use (12 atoms): 13 s on 4 vCPUs (AMD EPYC).", "r²SCAN single point, 8 runs (12 atoms): from 16 s (243 k-points, light settings) to 58 s (243 k-points, spin-polarised, light settings) on 4 vCPUs (Intel Xeon), summing to 4.5 min.", "r²SCAN single point, 12 runs (spin-polarised): from 21 s (24 atoms, 100 k-points, light settings) to 64 s (24 atoms, 243 k-points) on 16 vCPUs (Intel Xeon), summing to 6.8 min.", "r²SCAN relaxation, 2 runs (12 atoms, spin-polarised): 33 s (486 k-points, 4 steps) and 38 s (256 k-points, 5 steps) on 16 vCPUs (Intel Xeon).", "r²SCAN single point with band energies (24 atoms, 243 k-points, bands at 65 k-points, spin-polarised): 87 s on 16 vCPUs (Intel Xeon).", "Together these used 2.8 vCPU-hours."]}}